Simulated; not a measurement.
{"material": "Li2PdGa", "structure_type": "space group F-43m", "space_group": "F-43m (216)", "method": "Plane-wave PAW DFT, on a perfect, fully ordered crystal. r²SCAN, PBEsol and RPBE each relaxed it at 0 K within its space group, and searched its primitive cell for a lower electronic or magnetic state. Each keeps its own lattice. The main method is r²SCAN, whose lattice and moments any further method takes, with no such search. Spin–orbit coupling is left out unless it's named. The linearised Boltzmann equation was solved with harmonic phonons and their couplings from density-functional perturbation theory. It leaves out thermal expansion, anharmonicity, defects, and scattering by other electrons or by spins. A mean resistivity is that of the mean conductivity. A mean free path is the Fermi surface's ρλ over the resistivity, unless it's weighted by the current.", "lab_check": "This method missed its lab check. At room temperature the main method differed from the measured phonon-limited resistivities of 10 compounds by a factor of 1.6 on average (7 too low). Studies of one compound can differ by 70%. It differed from 16 less certain values, most of which include defects' resistance, by a factor of 1.9 on average (15 too low).", "conventional_cell_by_method": {"r²SCAN": {"a_A": 6.0458}, "PBEsol": {"a_A": 6.0109}, "RPBE": {"a_A": 6.1758}}, "primitive_cell_in_r²SCAN": {"vectors_A": [[0.0, 3.0229, 3.0229], [3.0229, 0.0, 3.0229], [3.0229, 3.0229, 0.0]], "fractional_sites": [["Li", 0.0, 0.0, 0.0], ["Li", 0.25, 0.25, 0.25], ["Pd", 0.5, 0.5, 0.5], ["Ga", 0.75, 0.75, 0.75]]}, "by_method": {"r²SCAN": {"resistivity_uohm_cm": {"295 K": 8.66, "373 K": 11.2, "673 K": 20.8}, "at_295_K": {"mean_free_path_nm": 9.54, "current_weighted_mean_free_path_nm": 10.1}, "on_the_0_K_Fermi_surface": {"electron_phonon_coupling": 0.436, "transport_coupling": 0.453, "log_mean_phonon_meV": 14.3, "squared_plasma_energy_eV2": 57.7}}, "PBEsol": {"resistivity_uohm_cm": {"295 K": 8.27, "373 K": 10.7, "673 K": 19.9}, "at_295_K": {"mean_free_path_nm": 9.88, "current_weighted_mean_free_path_nm": 10.4}, "on_the_0_K_Fermi_surface": {"electron_phonon_coupling": 0.404, "transport_coupling": 0.42, "log_mean_phonon_meV": 14.5, "squared_plasma_energy_eV2": 55.8}}, "RPBE": {"resistivity_uohm_cm": {"295 K": 9.71, "373 K": 12.5, "673 K": 23.1}, "at_295_K": {"mean_free_path_nm": 8.92, "current_weighted_mean_free_path_nm": 9.42}, "on_the_0_K_Fermi_surface": {"electron_phonon_coupling": 0.432, "transport_coupling": 0.442, "log_mean_phonon_meV": 13.1, "squared_plasma_energy_eV2": 50.7}}, "r²SCAN with spin–orbit coupling": {"resistivity_uohm_cm": {"295 K": 8.74, "373 K": 11.3, "673 K": 21.0}, "at_295_K": {"mean_free_path_nm": 9.48, "current_weighted_mean_free_path_nm": 10.0}, "on_the_0_K_Fermi_surface": {"electron_phonon_coupling": 0.436, "transport_coupling": 0.453, "log_mean_phonon_meV": 14.3, "squared_plasma_energy_eV2": 57.3}}}, "mean_resistivity_at_295_K": {"range_across_methods_as_percent_of_their_mean": 16.0, "over_copper's_in_the_same_functional": {"r²SCAN": 5.22, "PBEsol": 5.1, "RPBE": 5.21, "r²SCAN with spin–orbit coupling": 5.27}}, "convergence_in_r²SCAN_at_295_K": {"meshes": {"electrons": [16, 16, 16], "phonons": [4, 4, 4], "scattering": [16, 16, 16]}, "compared_with": "only a scattering mesh of half the divisions", "largest_change_of_the_resistivity_along_an_axis_percent": -0.4}, "run_times": ["r²SCAN relaxation of the crystal, with a search for lower electronic states, in the DFT code (4 atoms): 24 s on 32 vCPUs (Intel Xeon).", "PBEsol relaxation of the crystal, with a search for lower electronic states, in the DFT code (4 atoms): 57 s on 32 vCPUs (Intel Xeon).", "RPBE relaxation of the crystal, with a search for lower electronic states, in the DFT code (4 atoms): 35 s on 32 vCPUs (Intel Xeon).", "r²SCAN phonons and phonon-limited resistivity, in the DFT code (4 atoms): 48 s on one H100.", "PBEsol phonons and phonon-limited resistivity, in the DFT code (4 atoms): 75 s on one H100.", "RPBE phonons and phonon-limited resistivity, in the DFT code (4 atoms): 43 s on one H100.", "r²SCAN with spin–orbit coupling phonons and phonon-limited resistivity, in the DFT code (4 atoms): 96 s on one H100.", "r²SCAN phonons and phonon-limited resistivity, in the DFT code (4 atoms): 586 s on 32 vCPUs (AMD EPYC 9755).", "PBEsol phonons and phonon-limited resistivity, in the DFT code (4 atoms): 165 s on 32 vCPUs (AMD EPYC).", "RPBE phonons and phonon-limited resistivity, in the DFT code (4 atoms): 139 s on 32 vCPUs (AMD EPYC).", "r²SCAN with spin–orbit coupling phonons and phonon-limited resistivity, in the DFT code (4 atoms): 1,114 s on 32 vCPUs (AMD EPYC)."]}